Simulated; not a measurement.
{"material": "amorphous Ge₂₇Te₇₃", "nominal_atomic_percent": {"Ge": 27.0, "Te": 73.0}, "how_its_cells_were_made": "A learned potential (a NEP) cooled 6 melts of about 100 atoms (starting temperature 1200 K) at 0.7 to 2.1 K/ps, under 0.3 GPa, and another, PET-MAD, annealed them. VASP, in r²SCAN+rVV10 without spin, then relaxed each glass's atoms and volume at 0 K. The melts were cooled under a load, which was chosen to bring six trial glasses near their measured densities. So fast a quench leaves more disorder than a real glass has, and the composition may really crystallise or unmix.", "cells": 6, "density": {"method": "The volume that VASP's r²SCAN+rVV10 gave after the learned potential's quench.", "known_error": "It was about 4% under the measured density in 32 chalcogenide glasses and films.", "g_per_cm3": 5.37}, "thermal_conductivity": {"method": "Calculated by the harmonic theory of Allen and Feldman, in r²SCAN+rVV10 without spin, by our plane-wave PAW DFT code. That relaxed each cell's atoms again at its volume, to 0.003 eV/Å, and found its force constants by perturbation theory, at 300 eV and Γ. They were interpolated to 4×4×4 wavevectors, with the long-ranged forces of the Born charges. Those forces are left out in cells 2, 3, 4, 5 and 6, where the filled and empty levels at that k-point, which may be a defect's, lie within 0.5 eV, and the levels there are smeared by 0.05 eV. A mode's diffusivity sums its couplings to the others by the heat flux, and we gave that sum's delta function a Gaussian's standard deviation of 0.27 to 0.28 meV, which is four spacings of the lower half of the modes. The modes have Bose–Einstein statistics, and the structure is frozen at every temperature. Anharmonicity, the long free paths of sound waves, any electrons' heat and a film's interfaces are left out.", "known_error": "It usually reads low, and it failed its check on changes. For about 35 chalcogenide glasses and films at room temperature, it gave a median of about 0.75 of the measured value, and 0.6 to 1.15 for eight in ten. Most bulk selenides read about 0.7, as did Ge₂Sb₂Te₅, the best-measured film, while one laboratory's films and two Te-rich glasses mostly read high. It followed the changes among bulk Ge–Ga–Se glasses, but among like tellurides it did worse than assuming none. Other temperatures are unchecked, and many such glasses soften or crystallise below 600 K.", "numerical_tests": "In tests on about ten chalcogenide cells, another k-point moved the value at 300 K by up to 4%, and the recommended 500 eV by about 1% at most. Leaving out the Born charges' forces lowered it by 2 to 6%. VASP's force constants, with our own sum, gave 7% more in one cell. Twice the atoms moved GeSe₂'s by −1 ± 3%.", "cautions": ["Some of these results are doubtful; see the notes after them."], "at_300_k_w_per_m_k": 0.127, "its_standard_error_over_the_cells": 0.005, "by_cell_at_300_k_w_per_m_k": {"1": 0.112, "2": 0.118, "3": 0.124, "4": 0.14, "5": 0.136, "6": 0.135}, "thermal_diffusivity_at_300_k_mm2_per_s": 0.111, "by_temperature_w_per_m_k": {"100 K": 0.121, "150 K": 0.125, "200 K": 0.126, "250 K": 0.127, "300 K": 0.127, "400 K": 0.128, "500 K": 0.128, "600 K": 0.128}, "notes_on_the_results": {"cautions": ["In cells 2, 5 and 6, some interpolated modes away from Γ are imaginary, and are left out."]}}, "minimum_thermal_conductivity": {"method": "Cahill and Pohl's formula, for comparison, with the speeds of sound from Voigt's averages of VASP's r²SCAN+rVV10 elastic constants. For those a learned potential proposed how the ions follow a strain.", "known_error": "It reads high. For about 35 chalcogenides, the value at 300 K was a median 1.3 times the measured one, and 1.1 to 2.1 for eight in ten. Such cells' Young's moduli average about 14% under the measured ones, so the speeds are probably a little low.", "longitudinal_and_transverse_speeds_km_per_s": [2.18, 1.18], "at_300_k_w_per_m_k": 0.23, "at_high_temperature_w_per_m_k": 0.24}, "thermodynamics": {"method": "Our harmonic sums over the same r²SCAN+rVV10 modes of our DFT code, at constant volume.", "known_error": "They weren't checked against measurements. They leave out anharmonicity, expansion, the glass transition and the configurational entropy.", "heat_capacity_j_per_g_k": {"100 K": 0.177, "150 K": 0.198, "200 K": 0.207, "250 K": 0.212, "300 K": 0.215, "400 K": 0.217, "500 K": 0.219, "600 K": 0.219}, "vibrational_entropy_at_300_k_j_per_k_and_mole_of_atoms": 48.0, "zero_point_energy_mev_per_atom": 19.6}, "vibrations": {"method": "Our sums over the same harmonic r²SCAN+rVV10 modes and Allen–Feldman diffusivities of our DFT code, with the cells pooled. A participation ratio is 1 where all atoms share a mode's energy equally.", "known_error": "They weren't checked against measurements. In four cells of various glasses, VASP's wavenumbers agreed within about 5 cm⁻¹ (root mean square). So small a cell describes the lowest band poorly, and overstates a localised mode's participation ratio.", "columns": ["per cent of the modes", "their mean diffusivity in mm²/s", "per cent of the conductivity at 300 K", "their mean participation ratio at Γ", "per cent of the infrared intensity at Γ, by the Born charges of cell 1"], "by_wavenumber_per_cm": {"0 to 20": [3.6, 0.438, 14.5, 0.37, 0.7], "20 to 40": [12.2, 0.251, 28.4, 0.45, 2.8], "40 to 60": [15.8, 0.179, 26.1, 0.47, 7.6], "60 to 80": [16.1, 0.124, 18.3, 0.46, 9.8], "80 to 100": [10.0, 0.069, 6.4, 0.32, 5.4], "100 to 120": [4.5, 0.028, 1.2, 0.12, 11.6], "120 to 140": [7.6, 0.029, 2.0, 0.18, 7.5], "140 to 160": [6.1, 0.018, 1.0, 0.11, 9.5], "160 to 180": [5.6, 0.01, 0.5, 0.08, 3.6], "180 to 200": [4.7, 0.01, 0.4, 0.07, 10.1], "200 to 220": [6.2, 0.011, 0.6, 0.08, 15.7], "220 to 240": [6.0, 0.01, 0.5, 0.07, 11.6], "240 to 260": [1.3, 0.004, 0.0, 0.04, 3.9], "260 to 280": [0.4, 0.0, 0.0, 0.03, 0.3]}}, "notes_on_the_results": {"remarks": ["1 of the 6 melts showed Bragg peaks at first, and ended amorphous only when cooled again, faster."]}, "run_times": ["r²SCAN+rVV10 relaxation, perturbation theory with a field and Allen–Feldman sums in our DFT code (100 atoms): 3,524 s on 16 vCPUs (AMD EPYC).", "r²SCAN+rVV10 relaxation, perturbation theory and Allen–Feldman sums in our DFT code, 5 runs (100 atoms): 2,942 to 3,449 s each on 16 vCPUs (AMD EPYC)."]}